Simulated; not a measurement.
{"formula": "Ti8Ni3Pd", "space_group": "P4/mmm", "property": "optical response and colour of a metal", "method": {"name": "r²SCAN", "program": "dft", "known_error": "In our tests on 21 metals, its reflectance near 633 nm missed the measured one by 4 percentage points in the median, but by 19 to 28 in copper, TiN and AuAl₂, and in an earlier test by 38 in VN."}, "notes": ["The spectrum is that of independent particles, without local fields or spin–orbit coupling. The free electrons' damping isn't calculated, but taken as 0.1 eV. The transitions between bands are smeared by 0.1 eV, and their lifetimes, which would smooth peaks and dips, are left out.", "A reflectance is a flat surface's at normal incidence, and the colour is that of its mirror reflection in daylight. They and ε are means over polarisations. The film is free-standing and has that mean ε, and the sunlight is AM1.5G. The sphere is far smaller than the wavelength, and a value for a range is a mean over photon energy. The dip is the lowest clear local minimum from 390 to 750 nm, and its place is only rough.", "The lowest plasmon is taken as the first energy at which ε₁ rises through zero with an ε₂ under 2, or under 5 if that zero is sharp. The strongest peak of energy loss can lie far higher. Over 8 eV ε₁ often grazes zero, so the plasmon can be many eV wide, and another zero could have counted. Its energy hasn't been tested against measurement."], "structure": {"cell": {"a": 3.008, "c": 19.658}, "sites": [["Ti", "2g", 0, 0, 0.1678], ["Ti", "2g", 0, 0, 0.3215], ["Ti", "2h", 0.5, 0.5, 0.077], ["Ti", "2h", 0.5, 0.5, 0.4125], ["Ni", "1a", 0, 0, 0], ["Ni", "2h", 0.5, 0.5, 0.245], ["Pd", "1b", 0, 0, 0.5]], "relaxed_in": "r²SCAN", "starting_structure": "a guess, made by putting other elements into another crystal's structure, and relaxing or resizing it with learned potentials"}, "values": {"unscreened_plasma_energy_of_free_electrons_eV": 4.08, "least_unscreened_plasma_energy_over_polarisations_eV": 3.1, "polarisation_of_plasmon_and_onset": "across c", "lowest_plasmon_eV": 15.2, "interband_onset_eV": null, "reflectance_percent": {"450 nm": 50, "550 nm": 59, "633 nm": 60, "650 nm": 60}, "permittivity_at_633_nm": {"ε1": -3.7, "ε2": 24}, "dip_in_reflectance": {"wavelength_nm": 420, "reflectance_percent": 46}, "interband_ε2": {"0.5 eV": 54, "0.75 eV": 46, "1 eV": 38, "1.25 eV": 40, "1.5 eV": 37, "2 eV": 24, "3 eV": 14, "5 eV": 9.3}, "plasmonic_quality_−ε1/ε2_at_633_nm": 0.15, "colour_CIELAB": {"L*": 81, "a*": -4, "b*": 7, "C*": 8}, "sunlight_absorbed_by_an_opaque_piece_percent": 39, "daylight_through_a_10_nm_film_percent": 19, "width_of_hyperbolic_range_eV": 0.0, "absorption_of_a_small_sphere_in_water_um2_per_um3": {"400 to 700 nm": 15, "700 to 1350 nm": 4.0}, "mean_interband_ε2_from_800_to_2500_nm": 42}, "ground_state": {"method": "r²SCAN", "program": "dft", "energy_above_hull_meV_per_atom": 2, "magnetic_order": "none"}, "notes_on_the_results": {"notes": ["The free electrons' plasma energy is 4.08 eV (4.5 across c and 3.1 along c). The plasmon is given for light polarised across c, where the crystal conducts best. That polarisation's ε₁ first rises through zero at 0.75 eV, but with an ε₂ of 47 that is too damped to count as a plasmon. The lowest zero that is sharp, or has little loss, is the plasmon at 15.20 eV.", "Up to 8 eV, the mean ε₂ of the transitions between bands has a local peak of 16 at 3.3 eV. For light polarised across c, the ε₂ of the transitions between bands is already over 1 at 0.3 eV, the lowest energy that is looked at, so no onset is given. A clear window, in which it stays under 1 just above the plasmon, is looked for only where the plasmon lies under 5 eV.", "At 633 nm, depending on the polarisation, it reflects 62% across c and 55% along c, a contrast of 6 points by the unrounded values.", "The absorption of a small sphere of it in water has no strong, clear peak between 0.5 and 5 eV, but rises to 53 μm² per μm³ by 5 eV. The sphere's plasmon needs ε₁ near −3.5 and a small ε₂.", "From 0.76 eV to 1.31 eV, ε₁ is negative for one polarisation and positive for another, and that is the widest of several such stretches. But to count as hyperbolic it has to be larger in size than ε₂ in both, and no such range is 0.05 eV wide. Within that stretch it comes nearest at 1.05 eV, where ε is 10 + 43i across c and −7.7 + 32i along c."]}, "run_times": {"this_property": ["r²SCAN single point with independent-particle optics (12 atoms, 392 k-points, 203 bands, k·p interpolation between the k-points): 2.6 min on 4 vCPUs (AMD EPYC)."]}}